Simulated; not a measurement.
{"formula": "LiCe2O2S2", "space_group": "C2/m", "property": "Bader charges", "method": {"name": "r²SCAN, with Bader's analysis of the density", "program": "our DFT code", "known_error": "In our tests on over 100 crystals, our DFT code's and VASP's mean charges of an element differed by 0.01 e in the median, and by about 0.3 e at most, in perchlorates, where our DFT code's match a calculation with all the electrons."}, "notes": ["A Bader charge is not an oxidation state: in a salt it's usually smaller, and in an alloy it also counts how the atoms share the space.", "Our own script averages the atoms' charges, and gives any maximum of the density on a bond between two like atoms of a non-metal or metalloid to those atoms.", "Electrons between the atoms, as in an electride, count as an atom's unless the density has a maximum there.", "The remaining notes are on the crystal's structure and ground state.", "r²SCAN leaves the 4f electron of trivalent Ce at the Fermi level, which can make an insulator a metal. A partly filled 4f shell has several states in r²SCAN, and a calculation can end in one that is up to 0.1 eV per atom above the lowest.", "r²SCAN can give a metal moments that are too large, or that the real one lacks, and can choose the wrong order."], "caution": "The crystal's structure or ground state is in some doubt; see the notes after the results.", "values": {"mean_charges_e": {"Li": 0.9, "Ce": 2.11, "O": -1.29, "S": -1.27}, "mean_basin_volumes_Å3": {"Li": 3.3, "Ce": 17.6, "O": 13.0, "S": 27.8}}, "structure": {"cell": {"a": 10.843, "b": 3.8, "c": 6.838, "beta": 121.52}, "sites": [["Li", "2a", 0, 0, 0], ["Ce", "4i", 0.192, 0, 0.7365], ["O", "4i", 0.1995, 0, 0.084], ["S", "4i", 0.4332, 0, 0.6641]], "relaxed_in": "r²SCAN", "starting_structure": "a calculated one from the Alexandria database"}, "ground_state": {"method": "r²SCAN", "program": "our DFT code", "energy_above_hull_meV_per_atom": 33, "magnetic_order": "ferromagnetic", "kind_of_order_is_decided_in_this_method": false}, "notes_on_the_results": {"notes": ["The remaining notes are on the crystal's structure and ground state.", "The magnetic order is undecided, since the lowest states are too close to rank with confidence."]}, "run_times": {"this_property": ["Our DFT code, r²SCAN single point with Bader charges (7 atoms, 1,024 k-points, spin-polarised): 1.9 min on 16 vCPUs (Intel Xeon)."]}}